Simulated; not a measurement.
{"formula": "Ba2NiWO6", "space_group": "Fm-3m", "property": "relaxed structure and ground state", "method": {"name": "PBE", "program": "dft", "in_general": "The crystal is relaxed with density functional theory in a plane-wave PAW code, using PBE, a GGA functional, with spin. DFT starts from a learned potential's guess (PET-MAD or PET-OMat) where that lies near the starting structure, and from the starting structure too where the guess goes far. A few collinear magnetic orders are tried wherever a moment survives, and the relaxation keeps the starting symmetry unless such an order lowers it. All this is at 0 K, for perfectly ordered crystals, without zero-point energy, spin–orbit coupling, a Hubbard U or long-range dispersion forces."}, "structure": {"cell": {"a": 8.128}, "sites": [["Ba", "8c", 0.25, 0.25, 0.25], ["Ni", "4a", 0, 0, 0], ["W", "4b", 0.5, 0.5, 0.5], ["O", "24e", 0.2609, 0, 0]], "relaxed_in": "PBE", "starting_structure": "a measured one from the Crystallography Open Database", "before_relaxation": {"space_group": "Fm-3m", "cell": {"a": 8.064}, "sites": [["Ba", "8c", 0.25, 0.25, 0.25], ["Ni", "4a", 0, 0, 0], ["W", "4b", 0.5, 0.5, 0.5], ["O", "24e", 0.253, 0, 0]]}}, "values": {"volume_Å3_per_atom": 13.43, "density_g_per_cm3": 7.58, "formation_energy_eV_per_atom": -2.297, "band_gap_eV": 1.58, "least_direct_gap_eV": 1.6, "magnetic_order": "antiferromagnetic", "net_spin_moment_μB_per_formula_unit": 0.0, "largest_atomic_spin_moment_μB": 1.56}, "measured": ["Measured at an unlisted temperature: a = 8.064 Å (Nomura and Kawakubo, Journal of the Physical Society of Japan 17, 1771, 1962; COD 1541639). The relaxed volume is 2.4% larger. In the measured cell, the relaxed fractional coordinates put every atom within 0.07 Å of its measured place. One Ni atom's 6 nearest O in the measured crystal lie at a mean of 2.04 Å, and in the relaxed one the same atoms lie at a mean of 2.12 Å. One W atom's 6 nearest O in the measured crystal lie at a mean of 1.99 Å, and in the relaxed one the same atoms lie at a mean of 1.94 Å. Either the calculation or the measurement may be at fault, since published coordinates are often much less sure than the cell."], "notes_on_the_results": {"notes": ["Relaxed Ba₂NiWO₆: space group Fm-3m, 10 atoms in the primitive cell, 13.43 Å³ per atom, 7.58 g/cm³", "Neighbours: Ba has 12 O at 2.88 Å [BaO₁₂ cuboctahedron]. Ni has 6 O at 2.12 Å [NiO₆ octahedron]. W has 6 O at 1.94 Å [WO₆ octahedron]. O has 1 W at 1.94 Å, 1 Ni at 2.12 Å (W–O–Ni 180°) and 4 Ba at 2.88 Å. The shortest Ba–Ni distance is 3.52 Å and Ba–W 3.52 Å.", "Formation energy: −2.297 eV per atom, from bcc Ba (space group Im-3m), ferromagnetic fcc Ni (space group Fm-3m), bcc W (space group Im-3m) and O₂ molecules.", "Magnetism: antiferromagnetic, with no net moment. Spins are opposed in half of the Ni–Ni pairs at 5.75 Å and in all at 8.13 Å. The spins form alternating (111) layers, 4.7 Å apart. The moments within atomic spheres, whose radii are about 0.4 of each atom's shortest bond and so grow with it, are Ni ±1.56, O ±0.04 μB.", "This is the lowest state found from four collinear starts. On the structure relaxed from parallel spins, rougher runs with fewer k-points give the states these energies in meV per Ni, by the share of Ni–Ni pairs that are opposed: this order (half at 5.75 Å), −44; 2/3 at 5.75 Å, −1.2; parallel, 0; no moments, +835. With the full k-points, and relaxed only where that promised a gain, this state lies 45 meV per Ni below parallel spins. Relaxing this order promised next to no gain, so its structure is the one to which the parallel start relaxed. In the list, the state at +835 is a metal.", "Band gap (PBE): 1.58 eV, indirect. The least direct gap is 1.60 eV. That is in the zone of the magnetic cell, which is twice as large as the crystal's primitive cell and folds its bands."]}, "run_times": {"this_calculation": ["PBE single point, 7 runs: from 5 s (10 atoms, 4×4×4 k-mesh, spin-polarised, light settings) to 70 s (20 atoms, 196 k-points, spin-polarised) on 4 vCPUs, summing to 2.1 min.", "PBE relaxation (10 atoms, 4×4×4 k-mesh, spin-polarised, 5 steps): 13 s on 4 vCPUs (Intel Xeon).", "PBE single point with band energies, 3 runs (20 atoms, 196 k-points, spin-polarised): from 9 s (bands at 43 k-points) to 14 s (bands at 41 k-points) on 16 vCPUs (AMD EPYC), summing to 34 s.", "Together these used 18 vCPU-minutes."]}}